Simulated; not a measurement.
{"formula": "NaVOF4·H2O", "space_group": "Pna2_1", "property": "orbital make-up of the electronic states", "method": {"name": "r²SCAN, with Löwdin's projections of the states", "program": "our DFT code", "known_error": "In our tests on 61 crystals, our DFT code and VASP agreed within 0.05 eV on a centre and 1 point on a share nine times in ten, but another choice of orbitals often changes a share by 10 to 60% of itself, and typically moves a centre by 0.1 eV, or by 0.3 for an early metal's d and 0.7 for a metal's p."}, "notes": ["Our DFT code projects the states on free atoms' orbitals, made orthogonal by Löwdin's method, and our own script averages over energy, so counts and shares are approximate.", "A shell's centre is the mean energy of the middle 80% of its filled states, over all its element's atoms, and its marks are the means around their 10% and 90% points. Its count includes its share of the bonds, so a formally empty shell has one too.", "What a shell has below the lowest energy that is counted, as in the 2s bands of N, O and F, is left out, so its count can be short.", "Energies are from the valence-band top, and states are counted down to −12 eV. A shell may have gaps between its marks, so its centre is a mean and needn't be a level. Weight in a distant band can pull a mark far out, and the centre too.", "The shares of the highest filled and the lowest empty state are means over any states that are degenerate with them. Those within 0.3 eV can differ, since a flatter band nearby can outweigh that state.", "The rest of the states lies in shells that aren't named, such as most elements' outer s, or in no orbital, as between the atoms. Most metals' empty p shells aren't projected on, so their neighbours' counts and shares take in part of that weight.", "The remaining notes are on the crystal's structure and ground state.", "In a chromate or an alkali metal's vanadate, the gap in r²SCAN can be too wide, as four were by 15 to 23% in our tests."], "caution": "The crystal's structure or ground state is in some doubt; see the notes after the results.", "values": {"filled_shells": {"V 3d": {"electrons_per_atom": 2.7, "centre_eV": -2.99, "lower_mark_eV": -3.8, "upper_mark_eV": -1.1}, "O 2p": {"electrons_per_atom": 4.7, "centre_eV": -1.85, "lower_mark_eV": -5.5, "upper_mark_eV": -0.1}, "H 1s": {"electrons_per_atom": 0.3, "centre_eV": -5.66, "lower_mark_eV": -6.1, "upper_mark_eV": -2.8}, "F 2p": {"electrons_per_atom": 5.6, "centre_eV": -2.1, "lower_mark_eV": -3.6, "upper_mark_eV": -0.7}}, "shares_within_0.3_eV_of_the_valence_band_top_percent": {"O 2p": 80, "F 2p": 17, "V 3d": 1, "the rest": 1}, "shares_within_0.3_eV_of_the_conduction_band_bottom_percent": {"V 3d": 79, "F 2p": 19, "the rest": 2}, "shares_of_the_highest_filled_state_percent": {"O 2p": 80, "F 2p": 19, "the rest": 1}, "shares_of_the_lowest_empty_state_percent": {"V 3d": 79, "F 2p": 18, "the rest": 2}}, "structure": {"cell": {"a": 9.811, "b": 9.533, "c": 4.893}, "sites": [["Na", "4a", 0.1246, 0.0956, 0], ["V", "4a", 0.111, 0.7278, 0.0337], ["O", "4a", 0.0156, 0.6156, 0.1709], ["O", "4a", 0.251, 0.9034, 0.8175], ["H", "4a", 0.1559, 0.403, 0.3828], ["H", "4a", 0.2561, 0.8879, 0.6218], ["F", "4a", -0.0196, 0.2421, 0.2185], ["F", "4a", 0.0317, 0.8917, 0.1588], ["F", "4a", 0.2294, 0.6145, 0.8577], ["F", "4a", 0.2596, 0.2577, 0.7954]], "relaxed_in": "r²SCAN", "starting_structure": "a measured one from the Crystallography Open Database"}, "ground_state": {"method": "r²SCAN", "program": "our DFT code", "energy_above_hull_meV_per_atom": 0, "magnetic_order": "none"}, "notes_on_the_results": {"notes": ["The remaining notes are on the crystal's structure and ground state.", "The crystal's relaxation moved far from the starting structure."]}, "run_times": {"this_property": ["Our DFT code, r²SCAN single point with density of states (40 atoms, 45 k-points, 432-point k-mesh for the density of states): 2.1 min on 16 vCPUs (AMD EPYC)."]}}